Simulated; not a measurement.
{"formula": "La6As2TeSe3", "space_group": "C2/m", "property": "optical response and colour of a metal", "method": {"name": "r²SCAN+rVV10", "program": "dft", "known_error": "In our tests on 21 metals, its reflectance near 633 nm missed the measured one by 4 percentage points in the median, but by 19 to 28 in copper, TiN and AuAl₂, and in an earlier test by 38 in VN."}, "notes": ["The spectrum is that of independent particles, without local fields or spin–orbit coupling. The free electrons' damping isn't calculated, but taken as 0.1 eV. The transitions between bands are smeared by 0.1 eV, and their lifetimes, which would smooth peaks and dips, are left out.", "A reflectance is a flat surface's at normal incidence, and the colour is that of its mirror reflection in daylight. They and ε are means over polarisations. The film is free-standing and has that mean ε, and the sunlight is AM1.5G. The sphere is far smaller than the wavelength, and a value for a range is a mean over photon energy. The dip is the lowest clear local minimum from 390 to 750 nm, and its place is only rough.", "r²SCAN+rVV10 misplaces the f levels of La, so the transitions from or to them are unreliable.", "The lowest plasmon is taken as the first energy at which ε₁ rises through zero with an ε₂ under 2, or under 5 if that zero is sharp. The strongest peak of energy loss can lie far higher."], "structure": {"cell": {"a": 19.01, "b": 4.363, "c": 8.751, "beta": 102.92}, "sites": [["La", "4i", 0.1694, 0, 0.5787], ["La", "4i", 0.1729, 0, 0.0947], ["La", "4i", 0.4962, 0, 0.7336], ["As", "4i", 0.333, 0, 0.6667], ["Te", "2a", 0, 0, 0], ["Se", "2c", 0, 0, 0.5], ["Se", "4i", 0.3365, 0, 0.167]], "relaxed_in": "r²SCAN+rVV10", "starting_structure": "a calculated one from the Alexandria database"}, "values": {"unscreened_plasma_energy_of_free_electrons_eV": 3.57, "least_unscreened_plasma_energy_over_polarisations_eV": 3.21, "polarisation_of_plasmon_and_onset": "in the direction in which the crystal conducts best", "lowest_plasmon_eV": 1.62, "interband_onset_eV": null, "width_of_clear_window_above_plasmon_eV": 0.0, "reflectance_percent": {"450 nm": 24, "550 nm": 20, "633 nm": 11, "650 nm": 10}, "permittivity_at_633_nm": {"ε1": 3.3, "ε2": 1.7}, "dip_in_reflectance": {"wavelength_nm": 690, "reflectance_percent": 8}, "interband_ε2": {"0.5 eV": 21, "0.75 eV": 4.7, "1 eV": 2.0, "1.25 eV": 1.2, "1.5 eV": 1.1, "2 eV": 1.6, "3 eV": 4.4, "5 eV": 8.4}, "colour_CIELAB": {"L*": 50, "a*": -10, "b*": -10, "C*": 14}, "sunlight_absorbed_by_an_opaque_piece_percent": 56, "daylight_through_a_10_nm_film_percent": 72, "width_of_hyperbolic_range_eV": 0.0, "absorption_of_a_small_sphere_in_water_um2_per_um3": {"400 to 700 nm": 11, "700 to 1350 nm": 26}, "mean_interband_ε2_from_800_to_2500_nm": 3.9}, "ground_state": {"method": "r²SCAN+rVV10", "program": "dft", "energy_above_hull_meV_per_atom": 17, "magnetic_order": "none"}, "notes_on_the_results": {"notes": ["The free electrons' plasma energy is 3.57 eV (3.9 along b, 3.5 at 28° from c and 3.2 at 41° from a). The plasmon is given for light polarised in the direction in which the crystal conducts best. With the transitions between bands, the lowest plasmon lies at 1.62 eV, where that polarisation's ε₁ rises through zero and ε₂, with the free electrons' part, is 1.6.", "Up to 8 eV, the mean ε₂ of the transitions between bands has a local peak of 8.4 at 5.2 eV. For light polarised in the direction in which the crystal conducts best, the ε₂ of the transitions between bands is already over 1 at 0.3 eV, the lowest energy that is looked at, so no onset is given. But it falls under 1 higher up. Counting only energies below 5 eV, it stays there longest from 1.14 eV, and that stretch ends at 1.48 eV. It is over 1 at the plasmon, so no clear window, in which it would stay under 1, opens there.", "Between 0.5 and 5 eV, a small sphere of it in water absorbs with its most prominent peak at 1.39 eV, where its cross-section for each volume is 99 μm² per μm³ and ε is −3.6 + 1.4i. The sphere's plasmon needs ε₁ near −3.5 and a small ε₂.", "From 6.55 eV to 6.79 eV, ε₁ is negative for one polarisation and positive for another. But to count as hyperbolic it has to be larger in size than ε₂ in both, and no such range is 0.05 eV wide. Within that stretch it comes nearest at 6.69 eV, where ε is −0.64 + 8.2i along b and 0.59 + 7.9i at 19° from c."]}, "run_times": {"this_property": ["r²SCAN+rVV10 single point with independent-particle optics (12 atoms, 200 k-points, 100-point k-mesh for the optics, 250 bands, k·p interpolation between the k-points): 2.1 min on 16 vCPUs (AMD EPYC)."]}}